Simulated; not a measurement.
{"formula": "La2ZnMnO6", "space_group": "C2/m", "property": "relaxed structure and formation energy", "method": {"name": "r²SCAN+U (U = 1.7 eV on Mn)", "program": "dft", "known_error": "On oxides and halides with a U in our tests, it missed measured formation enthalpies by 0.03 eV per atom and volumes by 1% on average. Its competing phases and elements may have used any of our builds. Put on one zero, their energies agreed within 0.13 meV per atom in nine of ten, but about one magnetic run in fifty ended in another state."}, "notes": ["The hull is built from a list of measured and predicted phases of these elements, in the same method. Most of those were relaxed by a learned potential and then loosely by DFT, which in a few left the potential's cell as it was.", "The energies of the metals with a U, and of O₂, F₂ and Cl₂, each have a shift that is fitted to measured formation enthalpies.", "A label such as O1 counts that element's sites, in the structure's order.", "The formation energy is relative to double hcp La, hcp Zn, Mn's fitted energy and O₂'s fitted energy.", "Its gap is called direct or indirect in the zone of the magnetic cell, which is twice as large as the crystal's primitive cell and folds its bands.", "In our tests on oxides, the gap in r²SCAN with a U missed measured ones by 0.5 eV on average, and was about as often too wide as too narrow.", "r²SCAN+U can choose the wrong magnetic order, or give one to a crystal that really has none."], "caution": "Some of these results are doubtful; see the notes after them.", "structure": {"cell": {"a": 9.515, "b": 5.475, "c": 5.561, "beta": 125.34}, "sites": [["La", "4i", 0.2497, 0, 0.7436], ["Zn", "2a", 0, 0, 0], ["Mn", "2d", 0, 0.5, 0.5], ["O", "4i", 0.2608, 0, 0.185], ["O", "8j", 0.0417, 0.2579, 0.3035]], "relaxed_in": "r²SCAN+U (U = 1.7 eV on Mn)", "before_relaxation": {"source": "a calculated one from the Alexandria database", "space_group": "C2/m", "cell": {"a": 9.638, "b": 5.526, "c": 5.622, "beta": 125.1}, "sites": [["La", "4i", 0.2497, 0, 0.7404], ["Zn", "2a", 0, 0, 0], ["Mn", "2d", 0, 0.5, 0.5], ["O", "4i", 0.2617, 0, 0.1757], ["O", "8j", 0.0487, 0.257, 0.3101]]}}, "values": {"formation_energy_eV_per_atom": -2.908, "energy_above_hull_meV_per_atom": 0, "band_gap_eV": 2.35, "gap_is_direct": false, "least_direct_gap_eV": 2.48, "density_g_per_cm3": 6.94, "volume_Å3_per_atom": 11.82, "magnetic_order": "antiferromagnetic", "kind_of_order_is_decided_in_this_method": true, "net_moment_μB_per_formula_unit": 0.0, "dimensions_of_bonding": 3, "is_polar": false, "nearest_neighbours_Å": {"Mn–O": 1.9, "Zn–O": 2.06, "La–O": 2.39}, "neighbours": {"La": "11 O at 2.39 to 3.03 Å [1 more O at 3.17 Å]", "Zn": "6 O (4 at 2.06 and 2 at 2.07 Å) [ZnO₆ octahedron, angles 87 to 93°]", "Mn": "6 O (4 at 1.90 and 2 at 1.91 Å) [MnO₆ octahedron]", "O1": "1 Mn at 1.91 Å, 1 Zn at 2.07 Å (Mn–O–Zn 155°) and 3 La (1 at 2.39 and 2 at 2.78 Å)", "O2": "1 Mn at 1.90 Å, 1 Zn at 2.06 Å (Mn–O–Zn 161°) and 4 La (2 at 2.51 to 2.52 and 2 at 2.98 to 3.03 Å)"}, "shortest_distances_of_other_pairs_Å": {"La–Mn": 3.35, "La–Zn": 3.36, "La–La": 3.85, "Zn–Mn": 3.88}, "lowest_mixture_of_other_formulas": [{"formula": "La2MnO5", "space_group": "P2_1/c", "share_of_atoms": 0.8, "formation_energy_eV_per_atom": -3.147, "structure_is_by_analogy": true}, {"formula": "ZnO", "space_group": "P6_3mc", "share_of_atoms": 0.2, "formation_energy_eV_per_atom": -1.71, "structure_is_from": "the Materials Project"}], "energy_above_that_mixture_meV_per_atom": -48}, "notes_on_the_results": {"notes": ["A learned potential took the relaxation's first steps, and DFT finished it. Its relaxation looked for no distortion of lower symmetry, except any that an order of spins or orbitals brings. A separate calculation of its harmonic phonons, in the same method, gave an imaginary mode. That may mean that the crystal would distort at 0 K, but in a metal or a magnet it can also be only an error of that calculation. These values are for the structure as given.", "Through its 11 O, La shares faces with 4 La, 3 Zn and 3 Mn, edges with 2 La, 1 Zn and 1 Mn, and corners with 10 La. Through its 6 O, Zn shares faces with 6 La, edges with 2 La, and corners with 6 Mn. Through its 6 O, Mn shares faces with 6 La, edges with 2 La, and corners with 6 Zn.", "Another structure of this formula, one built by analogy with a form of La₂NiMnO₆, in space group P2_1/c, lies 2 meV per atom below the crystal, which counts as a tie, and has nearly the same volume.", "Occupations of the d shells' natural orbitals, out of 1 for each spin, with U = 1.7 eV on Mn: Mn, majority 0.99 × 3, 0.49 × 2 and minority 0.33, 0.32, 0.13 × 3."]}, "run_times": {"relaxation_and_ground_state": ["The learned potential PET-OMat, first guess at the structure, which DFT may not use (10 atoms): 9 s on 4 vCPUs (Intel Xeon).", "r²SCAN+U single point, 10 runs: from 7 s (10 atoms, 48 k-points, light settings) to 16 s (20 atoms, 24 k-points, spin-polarised, light settings) on 4 vCPUs, summing to 98 s.", "r²SCAN+U single point, 3 runs (spin-polarised): from 10 s (10 atoms, 384 k-points) to 19 s (20 atoms, 192 k-points) on 16 vCPUs (AMD EPYC), summing to 41 s.", "r²SCAN+U relaxation (10 atoms, 72 k-points, spin-polarised, 6 steps): 11 s on 16 vCPUs (AMD EPYC).", "r²SCAN+U single point with band energies, 2 runs (20 atoms, 192 k-points, spin-polarised): 22 s (bands at 21 k-points) and 38 s (bands at 132 k-points) on 16 vCPUs (AMD EPYC).", "Together these used 37 vCPU-minutes."]}}